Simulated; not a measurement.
{"formula": "KCo2Se3", "space_group": "P2_1/m", "property": "effective masses", "method": {"name": "r²SCAN without spin–orbit coupling or phonons, as the bare bands' conductivity masses, averaged over each edge's carriers at 300 K", "program": "The DFT code and BoltzTraP2 26.3.1"}, "notes": ["A carrier's mass is the harmonic mean over directions.", "The distance to the next band is the least at one k-point, among the states within 0.1 eV of the edge.", "The masses are averaged over magnetic domains.", "The moments are held in their order, which a real crystal may have lost at 300 K. Another order, even of nearly the same energy, can halve or double a heavy mass.", "The remaining notes are on the crystal's structure and ground state.", "A non-collinear magnetic order, of which none was calculated, may be lower.", "r²SCAN's large moments can open a gap in a chalcogenide or pnictide of Fe, Co or Ni that is really a metal, as FeSe is, though a real gap may also be over twice as wide.", "r²SCAN can choose the wrong magnetic order, or give one to a crystal that really has none."], "caution": "Some of these results are doubtful; see the notes after them.", "structure": {"cell": {"a": 8.346, "b": 3.676, "c": 9.773, "beta": 118.2}, "sites": [["K", "2e", 0.0255, 0.25, 0.2505], ["Co", "2e", 0.4817, 0.25, 0.1482], ["Co", "2e", 0.5131, 0.25, 0.592], ["Se", "2e", 0.3453, 0.25, 0.8743], ["Se", "2e", 0.6807, 0.25, 0.4367], ["Se", "2e", 0.7213, 0.25, 0.859]], "relaxed_in": "r²SCAN", "starting_structure": "a calculated one from the Open Quantum Materials Database"}, "values": {"electron_mass_mₑ": 8.8, "electron_masses_by_direction_mₑ": {"at 2° from c": 5.8, "along b": 7.5, "at 2° from the normal to the bc plane": 28}, "electron_density_of_states_mass_mₑ": 8.0, "effective_density_of_conduction_states_at_300_K_per_cm3": 5.6e+20, "distance_to_the_next_conduction_band_of_its_spin_eV": 0.0, "hole_mass_mₑ": 2.0, "hole_masses_by_direction_mₑ": {"at 8° from c": 1.1, "along b": 2.0, "at 8° from the normal to the bc plane": 9.2}, "hole_density_of_states_mass_mₑ": 3.4, "effective_density_of_valence_states_at_300_K_per_cm3": 1.6e+20, "distance_to_the_next_valence_band_of_its_spin_eV": 0.03}, "ground_state": {"method": "r²SCAN", "program": "dft", "energy_above_hull_meV_per_atom": 49, "magnetic_order": "antiferromagnetic"}, "notes_on_the_results": {"notes": ["The gap of these bands, 0.62 eV, is well under HSE06's, 1.26, but HSE06 can overstate the gaps of such compounds, so either may be the nearer.", "The magnetic cell is twice as large as the crystal's primitive cell. That folds the bands, so the next band can be the same one, brought from another wavevector.", "The remaining notes are on the crystal's structure and ground state.", "In its magnetic order, a distortion strains the crystal by up to 1.6% and shifts atoms by up to 0.06 Å, which is averaged out in the structure that is given."], "on_the_method": {"known_error": "We have no test on magnets or on bands as narrow as its electrons', whose masses depend strongly on the functional, and whose real carriers often hop as small polarons."}}, "run_times": {"this_property": ["r²SCAN single point with band energies, 5 runs (24 atoms, 100 k-points, spin-polarised): from 2.0 min (bands at 61 k-points) to 7.6 min (bands at 320 k-points) on 16 vCPUs (Intel Xeon), summing to 22 min.", "BoltzTraP2, band interpolation and Boltzmann transport (24 atoms, 24 bands, 576 irreducible k-points): 13 s on 4 vCPUs (AMD EPYC).", "Together these used 5.8 vCPU-hours."]}}